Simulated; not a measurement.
{"formula": "TiAsSe", "space_group": "Immm", "property": "surface energy and work function", "of": {"face": "(0 1 1)", "termination": "Se, with As at 0.15 Å beneath it as cut"}, "method": {"name": "r²SCAN on a slab", "program": "dft", "known_error": "In our r²SCAN tests, work functions were 0.2 eV too low on average and up to 0.7 (37 faces of 16 crystals), and five elements' mean surface energies within 21% of measurement; compounds' are untested."}, "notes": ["The surface stress is rough: in our test on one face of a metal, it went from 0.8 to 1.9 N/m with the mesh and the thickness.", "The cut breaks 8.7 Ti–Se (2.73 Å) and 4.3 As–As (2.47 Å) bonds per nm², for the two new faces together.", "The slab is bare and stoichiometric. A learned potential (PET-OMat) chose its cut and starting positions, from which r²SCAN relaxed it. A reconstruction may have been missed, and no other thickness was tried."], "structure": {"cell": {"a": 3.492, "b": 5.086, "c": 12.191}, "sites": [["Ti", "4i", 0, 0, 0.3703], ["As", "4g", 0, 0.2432, 0], ["Se", "4j", 0.5, 0, 0.2116]], "relaxed_in": "r²SCAN", "starting_structure": "a calculated one from the Alexandria database", "slab": {"atoms": 18, "thickness_A": 14.1, "surface_cell": {"a": 3.49, "b": 6.83, "gamma": 75.2}}}, "values": {"surface_energy_J_per_m2": 0.46, "work_function_eV": 5.13, "tensile_surface_stress_averaged_over_directions_N_per_m": 0.7, "outer_atoms_move_out_from_slab_middle_A": {"Se": 0.22}}, "ground_state": {"method": "r²SCAN", "program": "dft", "energy_above_hull_meV_per_atom": 20, "magnetic_order": "none"}, "run_times": {"this_property": ["The learned potential PET-OMat, first guess at the structure, which DFT may not use (6 atoms): 9 s on 4 vCPUs (AMD EPYC).", "The learned potential PET-OMat, screening and relaxations of candidate slabs, 3 runs (at most 112 atoms): from 30 s (1 face) to 90 s (13 faces) on 16 vCPUs, summing to 2.6 min.", "r²SCAN relaxation in a fixed cell, 3 runs (cell with vacuum): from 26 s (30 atoms, 33 k-points, 5 steps) to 2.3 min (36 atoms, 48 k-points, 6 steps) on 16 vCPUs (Intel Xeon), summing to 3.4 min.", "r²SCAN single point, 5 runs: from 25 s (12 atoms, 968 k-points) to 86 s (36 atoms, 88 k-points, cell with vacuum) on 16 vCPUs (Intel Xeon), summing to 4.2 min.", "r²SCAN single point (6 atoms, 1,792 k-points): 2.1 min on 4 vCPUs (Intel Xeon).", "Together these used 2.9 vCPU-hours.", "These runs were for 3 cuts of its faces together."]}}